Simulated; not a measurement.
{"material": "amorphous Si₉₂H₈ at 2.414 g/cm³", "nominal_atomic_percent": {"H": 8.0, "Si": 92.0}, "how_its_cells_were_made": "Learned potentials (NEPs) cooled 6 melts of about 105 atoms (starting temperature 1900 to 2100 K) at 4.1 to 17 K/ps, at the stated density. Of several coolings of each, the amorphous one of lowest energy was annealed by the learned potential PET-MAD. The amorphous ones were 3 from NEP89 and 3 from the NEP fitted to PBEsol. VASP, in r²SCAN+rVV10 without spin, then relaxed each glass's atoms at 0 K. Springs hindered gas molecules from forming while it was hot. The density is an input. So fast a quench leaves far more dangling bonds than a real film has, and the composition may really crystallise or unmix.", "cell": "Number 3 of 6. One cell's values scatter about the glass's.", "atoms_in_the_cell": {"H": 8, "Si": 95}, "structure": {"method": "A learned potential's quench, last relaxed in r²SCAN+rVV10 by our DFT code.", "cubic_cell_side_angstrom": 12.256, "positions_angstrom": {"H": [[12.08, 8.24, 3.99], [4.61, 12.09, 6.47], [10.99, 6.79, 5.12], [9.3, 3.21, 6.04], [10.41, 7.22, 11.4], [9.62, 0.46, 9.31], [4.43, 4.27, 7.19], [4.05, 0.15, 2.9]], "Si": [[11.64, 10.34, 9.7], [11.98, 2.83, 3.23], [10.06, 3.67, 8.94], [4.27, 9.32, 1.81], [10.86, 7.12, 8.51], [4.55, 0.88, 0.02], [4.2, 3.25, 6.06], [4.07, 5.94, 12.2], [0.9, 11.99, 10.19], [5.18, 7.72, 4.96], [9.59, 5.48, 7.56], [2.06, 0.65, 5.1], [10.09, 11.84, 0.18], [11.09, 5.91, 11.77], [9.4, 8.19, 10.02], [9.61, 11.25, 6.48], [10.35, 9.72, 11.51], [3.85, 1.22, 8.91], [8.93, 3.22, 0.4], [6.56, 9.32, 0.99], [2.02, 7.35, 9.67], [9.59, 11.52, 2.44], [3.43, 11.2, 0.61], [11.32, 6.74, 1.65], [6.96, 4.72, 5.05], [7.23, 1.42, 7.21], [3.23, 3.11, 2.37], [1.18, 6.03, 2.24], [7.35, 5.92, 7.1], [11.99, 8.16, 6.77], [5.37, 5.78, 3.66], [6.0, 3.91, 10.32], [6.9, 9.62, 7.37], [6.29, 1.31, 3.46], [4.45, 7.23, 10.31], [2.56, 10.44, 10.9], [4.57, 9.52, 10.16], [1.18, 3.77, 1.47], [11.4, 11.0, 3.77], [12.22, 0.61, 12.12], [6.26, 6.03, 9.28], [9.34, 4.63, 10.92], [8.01, 9.86, 9.36], [0.69, 0.54, 7.96], [6.28, 2.55, 5.42], [10.63, 9.5, 5.37], [2.31, 10.61, 5.11], [11.05, 0.81, 6.56], [8.41, 1.23, 2.54], [8.93, 4.93, 3.83], [3.56, 4.46, 4.21], [6.48, 0.45, 11.07], [7.33, 11.56, 6.21], [0.16, 5.95, 9.89], [11.86, 8.75, 0.62], [7.99, 6.54, 10.78], [5.26, 2.35, 1.61], [9.38, 2.28, 7.22], [1.32, 3.83, 7.44], [6.23, 11.32, 4.15], [2.56, 1.9, 7.04], [5.93, 5.71, 1.36], [2.95, 5.44, 8.29], [0.93, 9.1, 8.48], [0.12, 4.06, 5.31], [7.32, 7.92, 5.88], [9.73, 3.15, 2.59], [7.76, 10.14, 2.85], [6.53, 10.38, 11.08], [1.58, 8.48, 11.71], [8.3, 1.04, 0.13], [6.66, 3.74, 0.4], [1.6, 5.58, 4.45], [3.77, 7.33, 6.86], [0.8, 2.71, 11.56], [2.98, 2.06, 10.92], [0.09, 3.66, 9.42], [4.69, 9.28, 7.88], [10.51, 5.4, 5.45], [1.85, 10.85, 7.34], [7.55, 7.21, 0.76], [3.69, 4.28, 10.49], [9.72, 11.3, 8.79], [2.79, 0.96, 3.01], [1.2, 8.9, 4.01], [0.58, 10.11, 2.17], [4.39, 9.82, 4.15], [6.09, 1.83, 9.2], [4.01, 11.48, 7.7], [12.1, 0.84, 4.48], [9.16, 6.85, 2.53], [2.8, 7.46, 1.15], [1.74, 7.43, 5.75], [8.83, 8.5, 4.18], [1.49, 12.08, 1.47]]}}, "density": {"method": "It's an input.", "g_per_cm3": 2.41}, "pressure": {"method": "The static pressure at that density, in r²SCAN+rVV10 by our DFT code.", "known_error": "It was within 1.5 GPa of VASP's in 19 films. It depends on the quench, and isn't a prediction of a deposited film's stress.", "gpa": 4.0}, "thermal_conductivity": {"method": "Calculated by the harmonic theory of Allen and Feldman, in r²SCAN+rVV10 without spin, by our plane-wave PAW DFT code. That relaxed the cell's atoms again at its volume, to 0.003 eV/Å, and found its force constants by perturbation theory, at 500 eV and the k-point (¼, ¼, ¼). They were interpolated to 4×4×4 wavevectors. The long-ranged forces of the Born charges are left out in this cell, where the filled and empty levels at that k-point, which may be a defect's, lie within 0.5 eV, and the levels there are smeared by 0.05 eV. A mode's diffusivity sums its couplings to the others by the heat flux, and we gave that sum's delta function a Gaussian's standard deviation of 1.2 meV, which is four spacings of the lower half of the modes. The modes have Bose–Einstein statistics, and the structure is frozen at every temperature. Anharmonicity, the long free paths of sound waves, any electrons' heat and a film's interfaces are left out.", "known_error": "It failed its check, and can read far too low. For 17 films of silicon nitride, silicon and carbon at room temperature, it gave a median 0.7 of the measured value, and 0.4 to 1.0 for eight in ten. It told them apart no better than one constant does. Hydrogenated silicon came out at a third of the measured value, and a bulk diamond-like carbon at under a tenth. Three carbon films read 0.8 to 1.5 at room temperature, and 0.4 to 0.9 at 100 K.", "cautions": ["Some of these results are doubtful; see the notes after them."], "at_300_k_w_per_m_k": 0.793, "along_x_y_and_z_at_300_k_w_per_m_k": [0.726, 0.777, 0.876], "by_temperature_w_per_m_k": {"100 K": 0.47, "150 K": 0.621, "200 K": 0.708, "250 K": 0.76, "300 K": 0.793, "400 K": 0.829, "500 K": 0.847, "600 K": 0.858}, "notes_on_the_results": {"cautions": ["In this cell, halving or doubling the Gaussian changes the value at 300 K by 14%.", "In this cell, halving or doubling the Gaussian changes the value at 100 K by 20%."]}}, "run_times": ["r²SCAN+rVV10 relaxation, perturbation theory and Allen–Feldman sums in our DFT code (103 atoms): 664 s on 16 vCPUs (AMD EPYC)."]}